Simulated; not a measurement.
{"formula": "TaOI2", "space_group": "C2/m", "property": "infrared spectrum", "method": {"name": "r²SCAN+rVV10, from the harmonic vibrations at Γ and the Born charges, with the response to a field in r²SCAN", "program": "dft", "known_error": "In our tests of r²SCAN on 200 measured infrared and Raman lines of 41 crystals, half of the frequencies were within 1.6% and nine in ten within 7%, soft ones worst, but no intensity was compared with a measurement."}, "notes": ["By symmetry, the optical modes are 8Ag + 4Bg, seen in Raman spectra alone; and 3Au + 6Bu, seen in infrared spectra alone.", "Only a few kinds of bond are examined in naming a mode's motion, so it may also stretch others.", "The lines are at their harmonic, transverse frequencies. Stability away from Γ wasn't calculated. Intensities are areas, averaged over directions and for a mole of the formula as it's written. A relative one has the largest as 100, and is null where symmetry forbids the line. Brackets give the direction of the field that is absorbed. Only the main shares of the kinetic energy are given.", "The values leave out spin–orbit coupling.", "The remaining notes are on the crystal's structure and ground state.", "The gap of a halide in r²SCAN+rVV10 is typically 25 to 35% too narrow, by our tests."], "structure": {"cell": {"a": 15.443, "b": 3.864, "c": 7.461, "beta": 105.29}, "sites": [["Ta", "4i", 0.0004, 0, 0.2945], ["O", "4i", 0.5007, 0, 0.2874], ["I", "4i", 0.1263, 0, 0.0679], ["I", "4i", 0.1547, 0, 0.5863]], "relaxed_in": "r²SCAN+rVV10", "starting_structure": "a measured one from the Crystallography Open Database"}, "values": {"infrared_active_lines": 9, "strongest_line_cm-1": 401, "its_intensity_km_per_mol": 4835, "total_intensity_km_per_mol": 5399, "highest_polar_longitudinal_frequency_cm-1": 734, "lines": [{"frequency_cm-1": 57, "symmetry": "Bg", "relative_intensity": null, "raman_active": true, "kinetic_energy": "I 100%"}, {"frequency_cm-1": 61, "symmetry": "Au (∥ b)", "relative_intensity": 1, "raman_active": false, "kinetic_energy": "I 80%, Ta 20%"}, {"frequency_cm-1": 63, "symmetry": "Bg", "relative_intensity": null, "raman_active": true, "kinetic_energy": "Ta 98%"}, {"frequency_cm-1": 67, "symmetry": "Au (∥ b)", "relative_intensity": 2, "raman_active": false, "kinetic_energy": "I 62%, Ta 38%"}, {"frequency_cm-1": 70, "symmetry": "Bg", "relative_intensity": null, "raman_active": true, "kinetic_energy": "I 100%"}, {"frequency_cm-1": 81, "symmetry": "Ag", "relative_intensity": null, "raman_active": true, "kinetic_energy": "I 65%, Ta 32%"}, {"frequency_cm-1": 104, "symmetry": "Ag", "relative_intensity": null, "raman_active": true, "kinetic_energy": "I 71%, Ta 25%"}, {"frequency_cm-1": 109, "symmetry": "Ag", "relative_intensity": null, "raman_active": true, "kinetic_energy": "I 96%"}, {"frequency_cm-1": 118, "symmetry": "Bu (⊥ b)", "relative_intensity": 0, "raman_active": false, "kinetic_energy": "I 95%"}, {"frequency_cm-1": 130, "symmetry": "Bu (⊥ b)", "relative_intensity": 3, "raman_active": false, "kinetic_energy": "Ta 60%, I 40%"}, {"frequency_cm-1": 137, "symmetry": "Ag", "relative_intensity": null, "raman_active": true, "kinetic_energy": "I 83%, Ta 16%"}, {"frequency_cm-1": 138, "symmetry": "Bu (⊥ b)", "relative_intensity": 0, "raman_active": false, "kinetic_energy": "I 99%"}, {"frequency_cm-1": 157, "symmetry": "Ag", "relative_intensity": null, "raman_active": true, "kinetic_energy": "Ta 67%, I 28%"}, {"frequency_cm-1": 181, "symmetry": "Ag", "relative_intensity": null, "raman_active": true, "kinetic_energy": "Ta 53%, I 45%"}, {"frequency_cm-1": 202, "symmetry": "Bu (⊥ b)", "relative_intensity": 0, "raman_active": false, "kinetic_energy": "I 49%, Ta 48%"}, {"frequency_cm-1": 228, "symmetry": "Ag", "relative_intensity": null, "raman_active": true, "kinetic_energy": "O 88%"}, {"frequency_cm-1": 229, "symmetry": "Bu (⊥ b)", "relative_intensity": 3, "raman_active": false, "kinetic_energy": "O 95%"}, {"frequency_cm-1": 257, "symmetry": "Bu (⊥ b)", "relative_intensity": 2, "raman_active": false, "kinetic_energy": "O 94%"}, {"frequency_cm-1": 265, "symmetry": "Ag", "relative_intensity": null, "raman_active": true, "kinetic_energy": "O 93%"}, {"frequency_cm-1": 399, "symmetry": "Bg", "relative_intensity": null, "raman_active": true, "kinetic_energy": "O 98%", "motion": "stretches Ta–O"}, {"frequency_cm-1": 401, "symmetry": "Au (∥ b)", "relative_intensity": 100, "raman_active": false, "kinetic_energy": "O 96%", "motion": "stretches Ta–O"}]}, "ground_state": {"method": "r²SCAN+rVV10", "program": "dft", "energy_above_hull_meV_per_atom": 0, "magnetic_order": "none"}, "notes_on_the_results": {"notes": ["The Born charges, as means over directions and each element's atoms, are 5.12 for Ta, −3.77 for O and −0.67 for I. A line's dipole needn't follow from the mean Born charges, since their principal values run from 2.38 to 8.98 for Ta, from −8.68 to −0.99 for O and from −1.79 to −0.06 for I."]}, "run_times": {"this_property": ["r²SCAN+rVV10 finite-difference Γ-point phonons with their ground state (8 atoms, 120 k-points): 68 s on 16 vCPUs (AMD EPYC).", "r²SCAN DFPT permittivity and Born charges with their ground state (8 atoms, 120 k-points, further k-points of its own for the field's response): 36 s on 16 vCPUs (AMD EPYC).", "Together these used 28 vCPU-minutes."]}}